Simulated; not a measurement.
{"formula": "Ca12Zn6Ga", "space_group": "Im-3", "property": "plasma frequency and Fermi velocity", "method": {"name": "r²SCAN", "program": "The DFT code and BoltzTraP2 26.3.1", "known_error": "In our tests on 28 metals, its plasma frequencies missed the measured ones by 13% in the median and were mostly too high, most of all in the magnets Fe and FeSn, at 1.7 and 2.6 times the measured."}, "notes": ["BoltzTraP2 interpolated the bands from 396 irreducible k-points. The sums over the Fermi surface are at 300 K, without spin–orbit coupling. The plasma frequency is Drude's, unscreened. All electrons are taken to have one mean free path λ, which isn't calculated. Correlations that make electrons heavier are left out."], "values": {"plasma_frequency_eV": 2.25, "rms_fermi_velocity_1e5_m_per_s": 3.63, "resistivity_times_mean_free_path_1e-16_ohm_m2": 38.4}, "structure": {"cell": {"a": 10.405}, "sites": [["Ca", "24g", 0, 0.1831, 0.2889], ["Zn", "12e", 0.1215, 0, 0.5], ["Ga", "2a", 0, 0, 0]], "relaxed_in": "r²SCAN", "starting_structure": "a calculated one from the Alexandria database"}, "ground_state": {"method": "r²SCAN", "program": "dft", "energy_above_hull_meV_per_atom": 39, "magnetic_order": "none"}, "notes_on_the_results": {"notes": ["On their own k-mesh, these sums have 0.43 states per eV and atom at the Fermi level."]}, "run_times": {"this_property": ["r²SCAN single point with band energies, 7 runs (19 atoms, 5×5×5 k-mesh): from 6 s (bands at 11 k-points) to 2.3 min (bands at 320 k-points) on 16 vCPUs, summing to 5.8 min.", "BoltzTraP2, band interpolation and Boltzmann transport, 4 runs (19 atoms): from 3 s (11 bands, 11 irreducible k-points) to 6 s (13 bands, 396 irreducible k-points) on 4 vCPUs (AMD EPYC), summing to 15 s.", "Together these used 94 vCPU-minutes."]}}